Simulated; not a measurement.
{"formula": "FeCu2Zn8", "space_group": "C2/m", "property": "electric field gradients and quadrupole couplings", "method": {"name": "r²SCAN", "program": "dft", "known_error": "In our tests on 74 crystals, none a known magnet or with a U, 83 quadrupole couplings lay typically 10% from the measured ones, but small ones can be far off, and in four salts with nearly degenerate d orbitals Fe's Mössbauer splittings were mostly 1.6 to 3 times too large."}, "notes": ["The gradients are for atoms at rest. Vzz is the tensor's principal value of largest size. A coupling is the size of eQVzz/h, for the isotope's tabulated quadrupole moment Q (Stone, IAEA, INDC(NDS)-0833, 2021). A site's number counts its element's sites in the structure's order.", "At Fe, Zn1, Zn2, Zn3 and Zn4, a coarser mesh of k-points may change the gradient by up to a quarter, or by 0.04 × 10²¹ V/m² where it is small.", "The gradients are those of the magnetic state, whose order, uneven filling of the orbitals or slight distortion can give a site a gradient or an asymmetry that the structure's symmetry forbids. Where it makes a site's atoms differ, the largest is given. An NQR line leaves out the hyperfine field of that order, which would split it.", "The remaining notes are on the crystal's structure and ground state.", "r²SCAN puts the magnetic metals Cr, Fe and Co too low in energy beside many of their compounds, so one that has been made can seem unstable, most of all where that element is among its competing phases.", "r²SCAN can give a metal moments that are too large, or that the real one lacks, and can choose the wrong order."], "structure": {"cell": {"a": 13.447, "b": 3.755, "c": 5.917, "beta": 105.62}, "sites": [["Fe", "2a", 0, 0, 0], ["Cu", "4i", 0.2688, 0, 0.3596], ["Zn", "4i", 0.0945, 0, 0.4605], ["Zn", "4i", 0.1819, 0, 0.9099], ["Zn", "4i", 0.3631, 0, 0.8111], ["Zn", "4i", 0.4531, 0, 0.2646]], "relaxed_in": "r²SCAN", "starting_structure": "a calculated one from the Alexandria database"}, "values": {"sites": {"Fe": {"Vzz_1e21_V_per_m2": 1.12, "asymmetry": 0.29}, "Cu": {"Vzz_1e21_V_per_m2": 0.78, "asymmetry": 0.53, "Vzz_axis": "at 36° to its shortest bond (to Zn)", "isotope": "63Cu", "quadrupole_coupling_size_MHz": 4.16, "highest_NQR_line_MHz": 2.18}, "Zn1": {"Vzz_1e21_V_per_m2": -1.45, "asymmetry": 0.01, "isotope": "67Zn", "quadrupole_coupling_size_MHz": 4.27, "highest_NQR_line_MHz": 1.28}, "Zn2": {"Vzz_1e21_V_per_m2": -1.42, "asymmetry": 0.69, "isotope": "67Zn", "quadrupole_coupling_size_MHz": 4.2, "highest_NQR_line_MHz": 1.17}, "Zn3": {"Vzz_1e21_V_per_m2": 3.08, "asymmetry": 0.13, "isotope": "67Zn", "quadrupole_coupling_size_MHz": 9.09, "highest_NQR_line_MHz": 2.72}, "Zn4": {"Vzz_1e21_V_per_m2": 2.39, "asymmetry": 0.13, "isotope": "67Zn", "quadrupole_coupling_size_MHz": 7.06, "highest_NQR_line_MHz": 2.11}}}, "ground_state": {"method": "r²SCAN", "program": "dft", "energy_above_hull_meV_per_atom": 38, "magnetic_order": "antiferromagnetic"}, "notes_on_the_results": {"notes": ["By Löwdin's projections, Cu's d orbitals hold 9.82 electrons, and dxy + dx²−y² − (dxz + dyz)/2 − dz² is 0.00, with z along the axis of Vzz. These counts move charge from anions to cations, so they compare only between sites with like neighbours, and to about 0.03 electron. A positive imbalance makes Vzz more positive, but uneven p orbitals, which aren't counted, often outweigh it."]}, "run_times": {"this_property": ["r²SCAN single point with electric field gradients, 2 runs (22 atoms, spin-polarised): 2.3 min (400 k-points) and 3.6 min (735 k-points) on 16 vCPUs (AMD EPYC).", "r²SCAN single point (22 atoms, 400 k-points, spin-polarised): 3.1 min on 16 vCPUs (AMD EPYC).", "Together these used 2.4 vCPU-hours."]}}